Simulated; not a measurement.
{"formula": "Ag2V4O11", "space_group": "C2/m", "property": "effective masses", "method": {"name": "r²SCAN without spin–orbit coupling or phonons, as the bare bands' conductivity masses, averaged over each edge's carriers at 300 K", "program": "The DFT code and BoltzTraP2 26.3.1"}, "notes": ["A carrier's mass is the harmonic mean over directions.", "The distance to the next band is the least at one k-point, among the states within 0.1 eV of the edge.", "Values are capped at 50 mₑ. A heavier mass is only rough, and the interpolation's noise can make it far too light.", "Coordinates of k are in the reciprocal axes of the conventional cell.", "The remaining notes are on the crystal's structure and ground state.", "r²SCAN puts Cu's and Ag's filled d levels too high, so such a compound's gap is typically 0.8 to 1.5 eV too narrow, and can close."], "caution": "Some of these results are doubtful; see the notes after them.", "structure": {"cell": {"a": 15.269, "b": 3.542, "c": 9.444, "beta": 127.24}, "sites": [["Ag", "4i", 0.1166, 0, 0.725], ["V", "4i", 0.1461, 0, 0.1497], ["V", "4i", 0.3662, 0, 0.5776], ["O", "2a", 0, 0, 0], ["O", "4i", 0.1653, 0, 0.4093], ["O", "4i", 0.178, 0, 0.0167], ["O", "4i", 0.3186, 0, 0.3582], ["O", "4i", 0.3465, 0, 0.7821], ["O", "4i", 0.5006, 0, 0.312]], "relaxed_in": "r²SCAN", "starting_structure": "a measured one from the Crystallography Open Database"}, "values": {"electron_mass_mₑ": 1.9, "electron_masses_by_direction_mₑ": {"along b": 0.72, "at 18° from the normal to the ab plane": 5.4, "at 18° from a": "over 50"}, "electron_density_of_states_mass_mₑ": 3.6, "effective_density_of_conduction_states_at_300_K_per_cm3": 1.7e+20, "conduction_bottom_at": "zone-boundary point k = (0, 0, 0.5)", "distance_to_the_next_conduction_band_eV": 1.07, "hole_mass_mₑ": 2.6, "hole_masses_by_direction_mₑ": {"along b": 1.7, "along a": 1.8, "normal to the ab plane": "over 50"}, "hole_density_of_states_mass_mₑ": 6.2, "effective_density_of_valence_states_at_300_K_per_cm3": 3.9e+20, "valence_top_at": "near k = (1.01, 0.28, −0.48)", "distance_to_the_next_valence_band_eV": 0.1}, "ground_state": {"method": "r²SCAN", "program": "dft", "energy_above_hull_meV_per_atom": 4, "magnetic_order": "none"}, "notes_on_the_results": {"notes": ["Electrons, whose edge lies at the zone-boundary point k = (0, 0, 0.5): 0.72 mₑ along b, 5.40 at 18° from the normal to the ab plane and 54 at 18° from a, with a harmonic mean of 1.88. Their density-of-states mass, with all bands and valleys, is 3.57 mₑ. At the edge's own wavevector, the next band lies 1.18 eV higher. Among the states within 0.1 eV of the edge, that vertical distance falls to about 1.07 eV.", "Holes, whose edge lies at a point near k = (1.01, 0.28, −0.48): 1.67 mₑ along b, 1.83 along a and 140 normal to the ab plane, with a harmonic mean of 2.60. Their density-of-states mass, with all bands and valleys, is 6.22 mₑ. At the edge's own wavevector, the next band lies 0.31 eV lower. Among the states within 0.1 eV of the edge, that vertical distance falls to about 0.10 eV.", "The gap of these bands, 0.82 eV, is well under HSE06's with spin–orbit coupling, 1.86, so their edges may be other states than the real ones, or have other shapes."], "on_the_method": {"known_error": "These bands' gap is far from HSE06's, which our tests don't cover, and a light band's mass can then be off by a factor of two or more."}}, "run_times": {"this_property": ["r²SCAN single point with band energies, 5 runs (17 atoms, 120 k-points): from 7 s (bands at 85 k-points) to 14 s (bands at 320 k-points) on 16 vCPUs (AMD EPYC), summing to 60 s.", "r²SCAN single point with band energies (17 atoms, 120 k-points, bands at 1 k-point): 12 s on 4 vCPUs (AMD EPYC).", "BoltzTraP2, band interpolation and Boltzmann transport (17 atoms, 3 bands, 580 irreducible k-points): 7 s on 4 vCPUs (AMD EPYC).", "Together these used 17 vCPU-minutes."]}}